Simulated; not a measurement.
{"formula": "Sc6Si2AsSe3", "space_group": "C2/m", "property": "plasma frequency and Fermi velocity", "method": {"name": "r²SCAN", "program": "The DFT code and BoltzTraP2 26.3.1", "known_error": "In our tests on 28 metals, its plasma frequencies missed the measured ones by 13% in the median and were mostly too high, most of all in the magnets Fe and FeSn, at 1.7 and 2.6 times the measured."}, "notes": ["BoltzTraP2 interpolated the bands from 262 irreducible k-points. The sums over the Fermi surface are at 300 K, without spin–orbit coupling. The plasma frequency is Drude's, unscreened. All electrons are taken to have one mean free path λ, which isn't calculated. Correlations that make electrons heavier are left out."], "values": {"plasma_frequency_eV": 3.19, "rms_fermi_velocity_1e5_m_per_s": 6.27, "resistivity_times_mean_free_path_1e-16_ohm_m2": 31.2, "lowest_plasma_frequency_eV": 2.83, "highest_plasma_frequency_eV": 3.46, "resistivity_times_mean_free_path_along_best_axis_1e-16_ohm_m2": 27.0, "resistivity_times_mean_free_path_along_worst_axis_1e-16_ohm_m2": 38.6}, "structure": {"cell": {"a": 16.95, "b": 3.859, "c": 7.794, "beta": 103.98}, "sites": [["Sc", "4i", 0.1649, 0, 0.0955], ["Sc", "4i", 0.1695, 0, 0.576], ["Sc", "4i", 0.4943, 0, 0.7549], ["Si", "4i", 0.3329, 0, 0.6656], ["As", "2a", 0, 0, 0], ["Se", "2c", 0, 0, 0.5], ["Se", "4i", 0.3347, 0, 0.1652]], "relaxed_in": "r²SCAN", "starting_structure": "a calculated one from the Alexandria database"}, "ground_state": {"method": "r²SCAN", "program": "dft", "energy_above_hull_meV_per_atom": 20, "magnetic_order": "none"}, "notes_on_the_results": {"notes": ["The plasma frequency is 3.46 eV along b, 3.25 at 12° from the normal to the ab plane and 2.83 at 12° from a, with a root mean square of 3.19. On their own k-mesh, these sums have 0.20 states per eV and atom at the Fermi level.", "The resistivity times λ is 27.0 × 10⁻¹⁶ Ω m² along b, 30.0 at 13° from the normal to the ab plane and 38.6 at 13° from a, with a harmonic mean of 31.2."]}, "run_times": {"this_property": ["r²SCAN single point with band energies, 3 runs (12 atoms, 200 k-points): from 13 s (bands at 86 k-points) to 25 s (bands at 320 k-points) on 16 vCPUs (AMD EPYC), summing to 53 s.", "BoltzTraP2, band interpolation and Boltzmann transport, 2 runs (12 atoms, 5 bands): 6 s (86 irreducible k-points) and 6 s (262 irreducible k-points) on 4 vCPUs (AMD EPYC).", "Together these used 15 vCPU-minutes."]}}